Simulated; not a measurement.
{"formula": "TaPd3", "space_group": "I4/mmm", "property": "lattice thermal conductivity", "of": {"temperature_K": 300}, "method": {"name": "the phonons' Boltzmann equation with three-phonon, four-phonon and isotope scattering but none by electrons, and wave-like tunnelling between branches, on forces from r²SCAN", "program": "The DFT code, phono3py 4.13 and FourPhonon 1.3, with our own scripts for the force constants", "known_error": "In our test on six metals, against the lattice's part in published calculations that have the electrons' scattering, three came within 15% and three were about 2 to 4 times too high, and four carbides and nitrides that we checked for their high values were 4 to 9 times too high."}, "notes": ["The conductivity is a mean over directions, for the perfect lattice as it is at 0 K, whether or not that survives to this temperature.", "The force constants were fitted to the forces in 96 randomly displaced supercells, without the long-range forces of Born charges, which need a gap.", "In r²SCAN the crystal has no gap, or one of under 0.1 eV. Heat that electrons carry, which is most of a good metal's, is left out, and so is their scattering of phonons. In our test, InAs, InSb and black phosphorus, whose calculated gaps are under 0.1 eV, came within 13% of their measured conductivities. Cu, TiC and θ-TaN came within 15% of the lattice's part in published calculations that have that scattering, but W was 4 times as high. Al was about 2 to 3.5 times as high as published even without it.", "The strongest bonds set the cubic forces' share, which says little of a loosely held atom.", "The carriers' medians are weighted by the heat that each mode carries, and that of the free path needn't be the product of the other two. These medians follow whichever modes still carry the heat, so more scattering can raise them.", "Branches are counted from the lowest at each wavevector.", "The phonons' mesh has 4,046 wavevectors, and a listed mode's share of the heat is that of all its equivalent wavevectors together. The modes nearest Γ also stand for the longer waves that the mesh misses, so their shares, and those of the lowest frequencies, depend on the mesh.", "Tunnelling between branches is in the conductivity, and is left out of the shares of the heat and of the medians. Tunnelling isn't calculated again for any figure in grains, with one isotope or without four-phonon scattering.", "The grains' walls are taken to scatter every phonon.", "The heat capacity and the diffusivity too are the vibrations' alone.", "The supercells' electrons are smeared by 0.2 eV, which weakens any anomaly that comes from the Fermi surface.", "Wavevectors q are in the reciprocal axes of the conventional cell.", "The values leave out spin–orbit coupling."], "structure": {"cell": {"a": 3.894, "c": 8.007}, "sites": [["Ta", "2a", 0, 0, 0], ["Pd", "2b", 0, 0, 0.5], ["Pd", "4d", 0, 0.5, 0.25]], "relaxed_in": "r²SCAN", "starting_structure": "a measured one from the Crystallography Open Database"}, "values": {"conductivity_W_per_m_K": 11, "conductivity_by_axis_W_per_m_K": {"a": 11, "b": 11, "c": 9.5}, "isotopically_pure_conductivity_W_per_m_K": 11, "conductivity_in_100_nm_grains_W_per_m_K": 8.3, "lattice_thermal_diffusivity_mm2_per_s": 4.1, "isochoric_heat_capacity_MJ_per_m3_K": 2.61, "heat_carriers": {"median_free_path_nm": 15, "median_speed_km_per_s": 2.0, "median_lifetime_ps": 8.1, "percent_of_heat_capacity_that_carries_half_the_heat": 6.5}, "frequency_below_which_heat_is_carried_cm-1": {"50%": 94, "90%": 161}, "percent_of_heat_by_frequency_cm-1": {"0 to 20": 3, "20 to 40": 13, "40 to 60": 11, "60 to 80": 12, "80 to 100": 15, "100 to 120": 13, "120 to 140": 13, "140 to 160": 10, "160 to 180": 6, "over 180": 5}, "percent_of_heat_by_branch": {"1": 20, "2": 17, "3": 25, "4": 5, "5": 5, "6": 5, "7 to 12": 23}, "modes_that_carry_the_most_heat": [{"branch": 3, "at": "q = (1/17, 0, 0)", "equivalent_wavevectors": 4, "frequency_cm-1": 23, "speed_km_per_s": 4.6, "lifetime_ps": 110, "percent_of_heat": 2.5}, {"branch": 3, "at": "q = (1/17, 0, 1/7)", "equivalent_wavevectors": 8, "frequency_cm-1": 40, "speed_km_per_s": 5.0, "lifetime_ps": 27, "percent_of_heat": 1.5}, {"branch": 3, "at": "q = (0, 0, 1/7)", "equivalent_wavevectors": 2, "frequency_cm-1": 29, "speed_km_per_s": 4.9, "lifetime_ps": 85, "percent_of_heat": 1.4}, {"branch": 3, "at": "q = (1/17, 1/17, 0)", "equivalent_wavevectors": 4, "frequency_cm-1": 37, "speed_km_per_s": 5.1, "lifetime_ps": 45, "percent_of_heat": 1.2}, {"branch": 3, "at": "q = (2/17, 1/17, 0)", "equivalent_wavevectors": 8, "frequency_cm-1": 56, "speed_km_per_s": 4.8, "lifetime_ps": 24, "percent_of_heat": 0.9}, {"branch": 3, "at": "q = (1/17, 1/17, 1/7)", "equivalent_wavevectors": 8, "frequency_cm-1": 49, "speed_km_per_s": 5.1, "lifetime_ps": 17, "percent_of_heat": 0.9}, {"branch": 3, "at": "q = (2/17, 1/17, 1/7)", "equivalent_wavevectors": 16, "frequency_cm-1": 65, "speed_km_per_s": 4.8, "lifetime_ps": 11, "percent_of_heat": 0.8}, {"branch": 1, "at": "q = (1/17, 0, 1/7)", "equivalent_wavevectors": 8, "frequency_cm-1": 18, "speed_km_per_s": 2.3, "lifetime_ps": 66, "percent_of_heat": 0.8}], "heat_capacity_weighted_anharmonic_linewidth_percent_of_frequency": 0.78, "cubic_forces_at_classical_thermal_displacements_percent_of_harmonic": 15, "four_phonon_percent_of_heat_carrying_phonons_scattering": 11, "tunnelling_percent_of_conductivity": 1}, "ground_state": {"method": "r²SCAN", "program": "dft", "energy_above_hull_meV_per_atom": 0, "magnetic_order": "none"}, "notes_on_the_results": {"notes": ["The conductivity would be 16% higher without four-phonon scattering, and 4% lower in the relaxation-time approximation.", "Our own correction for the longest sound waves, which phono3py's mesh samples poorly, gives 5% of the conductivity.", "A separate calculation of its harmonic spectrum, by frozen waves, found no imaginary mode at its own wavevectors."]}, "run_times": {"this_property": ["Drawing of randomly displaced supercells: 1 s on 4 vCPUs (AMD EPYC).", "r²SCAN single point, 98 runs: from 9 s (16 atoms, 80 k-points) to 1.7 min (32 atoms, 84 k-points) on 16 vCPUs, summing to 50 min.", "r²SCAN single point, 2 runs (16 atoms, 75 k-points): 21 to 22 s each on 4 vCPUs (AMD EPYC).", "phono3py and FourPhonon, phonon Boltzmann transport with three-phonon scattering and randomly sampled four-phonon processes, after a fit of force constants to given forces (4 atoms, 4,046 three-phonon q-points): 2.5 min on 16 vCPUs (Intel Xeon).", "Together these used 14 vCPU-hours."]}}